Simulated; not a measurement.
{"formula": "C", "space_group": "Fd-3m", "property": "the electronic and static permittivities, Born charges and optical vibrations at Γ", "method": {"name": "the dielectric response, starting from the crystal as relaxed in PBE+D3", "program": "our DFT code", "run_in": "PBE+D3", "as_run": ["Our DFT code calculated the response to a field and the vibrations at Γ by perturbation theory in PBE+D3, for the relaxed crystal."], "by_quantity": ["birefringence: PBE+D3, of the electrons alone, at long wavelengths; in size", "refractive index: PBE+D3, of the electrons alone, at long wavelengths"], "in_general": "Perturbation theory gives the electronic permittivity and, except in most magnets, the Born charges. Where it can't take the ground state's functional, another stands in. Harmonic vibrations give the ions' part. Against measurements, r²SCAN's electronic permittivity was typically 5% off (HSE06's 2%), at worst 31% high or 66% low, and the top frequency 3%. Across 120 crystals, r²SCAN's static permittivity was typically 4% off below 20, and 21% above. Our DFT code gives the electrons' response and force constants. A repeat uses VASP. Our own scripts take slopes where runs give only forces or Berry phases, impose symmetry and sum rules, find the modes, and apply Gonze and Lee's formulas."}, "notes": ["Our DFT code calculated the response to a field and the vibrations at Γ by perturbation theory in PBE+D3, for the relaxed crystal.", "The Born charges are zero by symmetry."], "structure": {"origin_choice": 2, "cell": {"a": 3.557}, "sites": [["C", "8a", 0.125, 0.125, 0.125]], "relaxed_in": "PBE+D3", "starting_structure": "a measured one from the Crystallography Open Database"}, "values": {"electronic_permittivity": 5.83, "static_permittivity": 5.8, "refractive_index": 2.415, "birefringence": 0, "lowest_optical_vibration_at_Γ_in_cm⁻¹": 1306, "highest_vibration_at_Γ_without_the_longitudinal_shift_in_cm⁻¹": 1306, "highest_vibration_at_Γ_with_the_longitudinal_shift_in_cm⁻¹": 1306}, "notes_on_the_results": {"notes": ["Electronic permittivity ε∞, with the ions held: 5.83. Well below the gap and above the vibrations, the mean gives a refractive index of 2.415.", "No vibration is polar, so the static permittivity is the same.", "Optical vibrations at Γ in cm⁻¹: 1306 (×3)."]}, "run_times": {"this_calculation": ["Our DFT code, PBE+D3 DFPT Γ-point phonons, permittivity and Born charges with their ground state (2 atoms, 9×9×9 k-mesh, 10×10×10 k-mesh for the field's response in a reduced basis): 11 s on 4 vCPUs (Intel Xeon)."]}}